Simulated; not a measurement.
{"formula": "TaCoNi2", "space_group": "Pmmn", "property": "altermagnetism and spin splitting", "method": {"name": "r²SCAN", "program": "dft", "known_error": "Its classing of a given order agreed with a second analysis for all 137 antiferromagnets in our tests, so it is as sure as the calculated order and structure."}, "notes": ["In the calculated order, spins are opposed in all of the Co–Co pairs at 3.71 Å and in none at 4.17 Å. The real crystal's pattern can be another.", "The values leave out spin–orbit coupling.", "The remaining notes are on the crystal's structure and ground state.", "r²SCAN puts the magnetic metals Cr, Fe and Co too low in energy beside many of their compounds, so one that has been made can seem unstable, most of all where that element is among its competing phases.", "r²SCAN can give a metal moments that are too large, or that the real one lacks, and can choose the wrong order."], "values": {"is_altermagnet": false, "largest_spin_moment_within_a_sphere_μB": 1.39}, "structure": {"origin_choice": 2, "cell": {"a": 4.171, "b": 5.089, "c": 4.547}, "sites": [["Ta", "2a", 0.25, 0.25, 0.1495], ["Co", "2b", 0.25, 0.75, 0.1881], ["Ni", "4e", 0.25, 0.003, 0.6569]], "relaxed_in": "r²SCAN", "starting_structure": "a calculated one from the Alexandria database"}, "ground_state": {"method": "r²SCAN", "program": "dft", "energy_above_hull_meV_per_atom": 4, "magnetic_order": "antiferromagnetic"}, "notes_on_the_results": {"notes": ["It isn't an altermagnet, since a translation takes one spin's atoms to the other's, which makes the two spins' bands the same at every k-point. None of the orders that were searched is one."]}}